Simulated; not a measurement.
{"formula": "Sc2AuAl3", "space_group": "Pmm2", "property": "orbital make-up of the electronic states", "method": {"name": "r²SCAN, with Löwdin's projections of the states", "program": "our DFT code", "known_error": "In our tests on 61 crystals, our DFT code and VASP agreed within 0.05 eV on a centre and 1 point on a share nine times in ten, but another choice of orbitals often changes a share by 10 to 60% of itself, and typically moves a centre by 0.1 eV, or by 0.3 for an early metal's d and 0.7 for a metal's p."}, "notes": ["Our DFT code projects the states on free atoms' orbitals, made orthogonal by Löwdin's method, and our own script averages over energy, so counts and shares are approximate.", "A shell's centre is the mean energy of the middle 80% of its filled states, over all its element's atoms, and its marks are the means around their 10% and 90% points. Its count includes its share of the bonds, so a formally empty shell has one too.", "Energies are from the Fermi level, and states are counted down to −12 eV, or −17 for Sc 3d and Al 3p. A shell may have gaps between its marks, so its centre is a mean and needn't be a level. Weight in a distant band can pull a mark far out, and the centre too.", "Densities of states are of both spins, and are converged to about 5%, except beside narrow peaks and in dips. Those at the Fermi level are averaged over about 0.1 eV, so beside a steep edge they take in its tail.", "The rest of the states lies in shells that aren't named, such as most elements' outer s, or in no orbital, as between the atoms. Most metals' empty p shells aren't projected on, so their neighbours' counts and shares take in part of that weight.", "The d shell of Sc is wide enough to take in part of the neighbours' states, so its weight in the filled states and at the Fermi level can be too high.", "These states are calculated without spin–orbit coupling, which would split Au 5d."], "structure": {"cell": {"a": 3.23, "b": 4.445, "c": 7.694}, "sites": [["Sc", "1a", 0, 0, 0], ["Sc", "1b", 0, 0.5, 0.4937], ["Au", "1c", 0.5, 0, 0.664], ["Al", "1c", 0.5, 0, 0.3325], ["Al", "1d", 0.5, 0.5, 0.1624], ["Al", "1d", 0.5, 0.5, 0.8275]], "relaxed_in": "r²SCAN", "starting_structure": "a calculated one, made by putting other elements into a structure from the Materials Project or the Crystallography Open Database and relaxing it with the learned potential PET-OMat"}, "values": {"filled_shells": {"Sc 3d": {"electrons_per_atom": 1.9, "centre_eV": -1.78, "lower_mark_eV": -5.6, "upper_mark_eV": -0.2}, "Au 5d": {"electrons_per_atom": 9.6, "centre_eV": -5.33, "lower_mark_eV": -6.2, "upper_mark_eV": -3.9}, "Al 3p": {"electrons_per_atom": 2.5, "centre_eV": -2.99, "lower_mark_eV": -6.7, "upper_mark_eV": -0.7}}, "states_at_the_fermi_level_per_eV_per_atom": 0.56, "mean_states_per_eV_per_atom_in_ranges_from_the_fermi_level": {"−1.5 to 0 eV": 0.52, "−0.3 to 0 eV": 0.58, "0 to 0.3 eV": 0.48, "0 to 1.5 eV": 0.47}, "shares_at_the_fermi_level_percent": {"Sc 3d": 61, "Al 3p": 24, "Au 5d": 3, "the rest": 12}, "states_at_the_fermi_level_per_eV_per_atom_of_its_element": {"Sc 3d": 1.02, "Au 5d": 0.11, "Al 3p": 0.27}}, "ground_state": {"method": "r²SCAN", "program": "our DFT code", "energy_above_hull_meV_per_atom": 43, "magnetic_order": "none"}, "notes_on_the_results": {"notes": ["Within 1.5 eV of the Fermi level the density of states, per eV and atom and averaged over about 0.1 eV, is highest (0.77) at the upper end of that range. Within 1.5 eV of the Fermi level it is lowest (0.38) at +0.45 eV.", "The remaining notes are on the crystal's structure and ground state.", "Another structure of this formula, one from Alexandria in space group P6_3/mmc, lies 22 meV per atom below the crystal."]}, "run_times": {"this_property": ["Our DFT code, r²SCAN single point with density of states (6 atoms, 440 k-points, 2,700-point k-mesh for the density of states): 39 s on 16 vCPUs (Intel Xeon)."]}}